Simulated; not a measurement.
{"formula": "YbIn", "space_group": "Pm-3m", "property": "optical response and colour of a metal", "method": {"name": "r²SCAN", "program": "dft", "known_error": "In our tests on 21 metals, its reflectance near 633 nm missed the measured one by 4 percentage points in the median, but by 19 to 28 in copper, TiN and AuAl₂, and in an earlier test by 38 in VN."}, "notes": ["The spectrum is that of independent particles, without local fields or spin–orbit coupling. The free electrons' damping isn't calculated, but taken as 0.1 eV. The transitions between bands are smeared by 0.1 eV, and their lifetimes, which would smooth peaks and dips, are left out.", "A reflectance is a flat surface's at normal incidence, and the colour is that of its mirror reflection in daylight. They and ε are means over polarisations. The film is free-standing and has that mean ε, and the sunlight is AM1.5G. The sphere is far smaller than the wavelength, and a value for a range is a mean over photon energy. The dip is the lowest clear local minimum from 390 to 750 nm, and its place is only rough.", "Correlation, which makes the electrons of a narrow f band heavier, is left out, so the real plasma energies are probably lower. r²SCAN misplaces the f levels of Yb, so the transitions from or to them are unreliable.", "The lowest plasmon is taken as the first energy at which ε₁ rises through zero with an ε₂ under 2, or under 5 if that zero is sharp. The strongest peak of energy loss can lie far higher. Over 8 eV ε₁ often grazes zero, so the plasmon can be many eV wide, and another zero could have counted. Its energy hasn't been tested against measurement.", "The remaining notes are on the crystal's structure and ground state.", "r²SCAN binds trivalent Yb too weakly, by about 0.6 eV for each Yb atom beyond its usual error, and divalent YbCl₂ by 0.4, in our tests against measurement. It also puts Yb's filled 4f levels too high, which narrows the gap of a compound of divalent Yb or closes it."], "caution": "The crystal's structure or ground state is in some doubt; see the notes after the results.", "values": {"unscreened_plasma_energy_of_free_electrons_eV": 4.67, "lowest_plasmon_eV": 11.44, "interband_onset_eV": null, "reflectance_percent": {"450 nm": 66, "550 nm": 57, "633 nm": 50, "650 nm": 49}, "permittivity_at_633_nm": {"ε1": 3.2, "ε2": 18}, "dip_in_reflectance": {"wavelength_nm": 670, "reflectance_percent": 48}, "interband_ε2": {"0.5 eV": 59, "0.75 eV": 56, "1 eV": 23, "1.25 eV": 21, "1.5 eV": 15, "2 eV": 19, "3 eV": 11, "5 eV": 3.0}, "colour_CIELAB": {"L*": 80, "a*": -2, "b*": -8, "C*": 8}, "sunlight_absorbed_by_an_opaque_piece_percent": 37, "daylight_through_a_10_nm_film_percent": 20, "absorption_of_a_small_sphere_in_water_um2_per_um3": {"400 to 700 nm": 13, "700 to 1350 nm": 7.0}, "mean_interband_ε2_from_800_to_2500_nm": 38}, "structure": {"cell": {"a": 3.772}, "sites": [["Yb", "1a", 0, 0, 0], ["In", "1b", 0.5, 0.5, 0.5]], "relaxed_in": "r²SCAN", "starting_structure": "a measured one from the Crystallography Open Database"}, "ground_state": {"method": "r²SCAN", "program": "dft", "energy_above_hull_meV_per_atom": 0, "magnetic_order": "none"}, "notes_on_the_results": {"notes": ["The mean ε₁ first rises through zero at 0.49 eV, but with an ε₂ of 73 that is too damped to count as a plasmon. The lowest zero that is sharp, or has little loss, is the plasmon at 11.44 eV.", "Up to 8 eV, the mean ε₂ of the transitions between bands has local peaks of 96 at 0.6 eV, 23 at 2.3 eV and 4.6 at 5.7 eV. It is already over 1 at 0.3 eV, the lowest energy that is looked at, so no onset is given. A clear window, in which it stays under 1 just above the plasmon, is looked for only where the plasmon lies under 5 eV.", "Between 0.5 and 5 eV, a small sphere of it in water absorbs with its most prominent peak at 4.88 eV, where its cross-section for each volume is 153 μm² per μm³ and ε is −2.6 + 3.1i. The sphere's plasmon needs ε₁ near −3.5 and a small ε₂.", "The remaining notes are on the crystal's structure and ground state.", "One compound that might be among its lowest competing phases, Yb₂₈In₁₁ (structure by analogy, space group Imm2, with 39 atoms in its primitive cell), went uncalculated, so the energy above the hull may be too low.", "Spin–orbit coupling takes the ground state's density of states at the Fermi level from 0.77 to 1.99 per eV per atom. So large a change may come from a sharp peak, and is then unreliable."]}, "run_times": {"this_property": ["r²SCAN single point with independent-particle optics (2 atoms, 1,024 k-points, 21 empty bands): 26 s on 4 vCPUs (AMD EPYC)."]}}